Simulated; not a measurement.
{"formula": "MgHfZnSn", "space_group": "Pmmm", "property": "electric field gradients and quadrupole couplings", "method": {"name": "r²SCAN", "program": "dft", "known_error": "In our tests on 74 crystals, 83 quadrupole couplings of various elements lay typically 10% from the measured ones, and within 25% four times in five, though small ones can be far off."}, "notes": ["The gradients are for atoms at rest. Vzz is the tensor's principal value of largest size. A coupling is the size of eQVzz/h, for the isotope's tabulated quadrupole moment Q (Stone, IAEA, INDC(NDS)-0833, 2021).", "Spin–orbit coupling is left out, which can move the gradients at and beside Hf and Sn. In our tests it moved some heavy elements' by next to nothing, and Bi's in Bi₂Se₃ by over half."], "caution": "Some of these results are doubtful; see the notes after them.", "values": {"sites": {"Mg": {"Vzz_1e21_V_per_m2": 1.59, "asymmetry": 0.54, "isotope": "25Mg", "quadrupole_coupling_size_MHz": 7.65, "highest_NQR_line_MHz": 2.18}, "Hf": {"Vzz_1e21_V_per_m2": -4.71, "asymmetry": 0.84, "isotope": "177Hf", "quadrupole_coupling_size_MHz": 384, "highest_NQR_line_MHz": 76.0}, "Zn": {"Vzz_1e21_V_per_m2": -5.69, "asymmetry": 0.76, "Vzz_axis": "along a", "isotope": "67Zn", "quadrupole_coupling_size_MHz": 16.8, "highest_NQR_line_MHz": 4.62}, "Sn": {"Vzz_1e21_V_per_m2": 17.2, "asymmetry": 0.49}}}, "structure": {"cell": {"a": 4.153, "b": 4.274, "c": 4.33}, "sites": [["Mg", "1a", 0, 0, 0], ["Hf", "1g", 0, 0.5, 0.5], ["Zn", "1f", 0.5, 0.5, 0], ["Sn", "1d", 0.5, 0, 0.5]], "relaxed_in": "r²SCAN", "starting_structure": "a calculated one from the Alexandria database"}, "ground_state": {"method": "r²SCAN", "program": "dft", "energy_above_hull_meV_per_atom": 113, "magnetic_order": "none"}, "notes_on_the_results": {"notes": ["At Mg, Hf and Sn, a coarser mesh of k-points may change the gradient by up to a quarter, or by 0.04 × 10²¹ V/m² where it is small.", "Where the asymmetry is near 1, Vzz's sign and axis say little."]}, "run_times": {"this_property": ["r²SCAN single point with electric field gradients, 2 runs (4 atoms): 13 s (5,096 k-points) and 31 s (12,996 k-points) on 16 vCPUs (AMD EPYC)."]}}